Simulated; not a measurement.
{"formula": "Li2CuO2", "space_group": "Immm", "property": "surface energy and band edges", "of": {"face": "(1 0 1)", "termination": "half a plane of Cu, with Li at 0.79 Å beneath it as cut"}, "method": {"name": "r²SCAN on a slab, with HSE06 for the band edges that are marked so", "program": "our DFT code", "known_error": "Magnets with a gap are untested, and on ten faces of other crystals ionisation energies were on average 0.8 eV too low in r²SCAN and 0.4 eV off in HSE06, and up to 1.7 and 1.1 too low."}, "notes": ["The slab was started in the crystal's magnetic order, and no other was tried at the face.", "The band edges are the crystal's own, and leave out the face's states in the gap.", "The moments are sizes, for each element's outermost atoms, however deep those lie. Each is within a sphere whose radius is about 0.4 of its atom's shortest bond, so a change in that bond at the face changes the value by that alone.", "The cut leaves half of one plane on each side, and a face that ends in a whole plane can have very different values.", "The cut breaks 11.3 Cu–O (1.95 Å) and 11.3 Li–O (1.96 Å) bonds per nm², for the two new faces together.", "The slab's atoms weren't shaken in DFT, so any distortion that orders the orbitals at the face may have been missed. In our tests with a U on six faces whose ions have a choice of orbitals, shaking lowered two surface energies, by 12 and 23%.", "The slab is bare and stoichiometric. A learned potential (PET-OMat) chose its cut and starting positions, from which r²SCAN relaxed it, with its middle held. A reconstruction may have been missed.", "The remaining notes are on the crystal's structure and ground state.", "r²SCAN can choose the wrong magnetic order, or give one to a crystal that really has none."], "caution": "Some of these results are doubtful; see the notes after them.", "structure": {"cell": {"a": 2.859, "b": 3.661, "c": 9.255}, "sites": [["Li", "4i", 0, 0, 0.289], ["Cu", "2a", 0, 0, 0], ["O", "4j", 0.5, 0, 0.1435]], "relaxed_in": "r²SCAN", "starting_structure": "a measured one from the Crystallography Open Database", "slab": {"atoms": 60, "thickness_A": 16.4, "surface_cell": {"a": 3.66, "b": 9.69, "gamma": 90.0}}}, "values": {"surface_energy_J_per_m2": 1.14, "ionisation_energy_eV": 4.78, "electron_affinity_eV": 3.47, "ionisation_energy_hse06_eV": 6.01, "electron_affinity_hse06_eV": 2.54, "gap_at_face_eV": 0.79, "empty_surface_states_below_conduction_bottom_eV": 0.52, "tensile_surface_stress_averaged_over_directions_N_per_m": 1.3, "outer_atoms_move_out_from_slab_middle_A": {"Cu": -0.59}, "moment_within_spheres_of_topmost_atoms_μB": {"Cu": 0.21}, "their_moment_within_spheres_in_the_crystal_μB": {"Cu": 0.64}}, "ground_state": {"method": "r²SCAN", "program": "our DFT code", "energy_above_hull_meV_per_atom": 0, "magnetic_order": "antiferromagnetic"}, "notes_on_the_results": {"notes": ["Relaxing moves O atoms by up to 1.4 Å, so the values are of a face that has rearranged, and may no longer end as it was cut.", "Another cut of this face gives 1.16 J/m², as the mean of its two sides.", "The remaining notes are on the crystal's structure and ground state.", "An estimate puts this formula's other structure higher. It rests on a stored DFT result in VASP's r²SCAN+rVV10, shifted by a fit to the scale of our DFT code's r²SCAN. Only the shift depends on a structure that a learned potential relaxed.", "Without a U, the gap in r²SCAN of a compound with moments on an open d shell can be several times too narrow."]}, "run_times": {"this_property": ["The learned potential PET-OMat, first guess at the structure, which DFT may not use (10 atoms): 10 s on 4 vCPUs (Intel Xeon).", "The learned potential PET-OMat, screening and relaxations of candidate slabs, 3 runs (at most 96 atoms): from 63 s (1 face) to 3.3 min (14 faces) on 16 vCPUs (AMD EPYC), summing to 5.9 min.", "Our DFT code, r²SCAN relaxation in a fixed cell (40 atoms, 12 k-points, spin-polarised, cell with vacuum, 4 steps): 4 s on one H100 GPU.", "Our DFT code, r²SCAN relaxation in a fixed cell, 5 runs (spin-polarised, cell with vacuum): from 34 s (60 atoms, 12 k-points, 2 steps) to 81 s (60 atoms, 21 k-points, 7 steps) on 16 vCPUs, summing to 4.8 min.", "Our DFT code, r²SCAN relaxation in a fixed cell, 2 runs (10 k-points, spin-polarised, cell with vacuum, 6 steps): 2.5 min (40 atoms) and 3.1 min (50 atoms) on 4 vCPUs (Intel Xeon Platinum 8488C).", "Our DFT code, r²SCAN single point, 6 runs (spin-polarised): from 6 s (10 atoms, 168 k-points) to 88 s (40 atoms, 21 k-points, cell with vacuum) on 4 vCPUs, summing to 3.7 min.", "Our DFT code, r²SCAN single point, 11 runs (spin-polarised, cell with vacuum): from 14 s (40 atoms, 10 k-points) to 73 s (60 atoms, 24 k-points) on 16 vCPUs (AMD EPYC), summing to 6.0 min.", "Our DFT code, r²SCAN single point with band energies, 4 runs (spin-polarised, cell with vacuum): from 57 s (60 atoms, 21 k-points, bands at 27 k-points) to 96 s (60 atoms, 24 k-points, bands at 21 k-points) on 16 vCPUs (AMD EPYC), summing to 5.3 min.", "Our DFT code, r²SCAN single point with band energies (10 atoms, 72 k-points, bands at 1 k-point, spin-polarised): 5 s on 4 vCPUs (AMD EPYC).", "Our DFT code, HSE06 single point with band energies (10 atoms, 72 k-points, bands at 8 k-points, spin-polarised): 17 s on 16 vCPUs (AMD EPYC).", "Our DFT code, HSE06 single point, 4 runs (10 k-points, spin-polarised, cell with vacuum): from 1.8 min (40 atoms) to 3.8 min (50 atoms) on 16 vCPUs (AMD EPYC), summing to 10 min.", "Together these used 9.3 vCPU-hours and 4 s of an H100.", "These runs were for 4 cuts of its faces together."]}}